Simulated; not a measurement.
{"formula": "LiYF4", "space_group": "I4_1/a", "property": "the phonon spectrum, its stability, and the vibrational entropy and zero-point energy", "method": {"name": "harmonic phonons, starting from the crystal as relaxed in r²SCAN", "program": "dft", "settings": {"functional": "PBEsol"}, "run_in": "PBEsol", "as_run": ["The crystal was first relaxed again in that method, from 11.89 to 11.84 Å³ per atom.", "The LO–TO splitting is from Born charges and ε∞ found by perturbation theory with PBEsol."], "by_quantity": ["standard entropy: PBEsol, harmonic, at 298 K, on the crystal relaxed again in that", "heat capacity: PBEsol, harmonic, at constant volume, at 298 K, on the crystal relaxed again in that", "highest phonon at Γ without LO–TO splitting: PBEsol, harmonic, on the crystal relaxed again in that"], "in_general": "Force constants come from frozen waves, after relaxing the crystal again if the functional is another, and the LO–TO splitting from Born charges. Anharmonicity is left out, so a structure that heat keeps stable can have imaginary modes. Soft modes depend strongly on the cell, and therefore on the functional. Nine in ten simple crystals' entropies lie within 6% of measured ones (76 tests; CRC Handbook; Robie and Hemingway, 1995). The DFT code gives the forces and Born charges. Our own scripts find the force constants and frequencies at the calculated wavevectors. phonopy interpolates between them, and the scripts sum over its modes."}, "notes": ["Harmonic phonons with PBEsol, by frozen waves at 4 distinct wavevectors, interpolated by phonopy from a superlattice that is at least 10 Å across. The crystal was first relaxed again in that method, from 11.89 to 11.84 Å³ per atom. The LO–TO splitting is from Born charges and ε∞ found by perturbation theory with PBEsol.", "Dispersion: every mode's frequency in cm⁻¹ along three lines from Γ, in the reciprocal axes of the conventional cell, up to the wave that doubles the primitive cell. A point with * is interpolated. At ζ = 0 the modes have the field of a long wave along that line."], "values": {"has_no_imaginary_phonon_by_PBEsol": true, "lowest_optical_phonon_at_Γ_(negative_if_imaginary)_by_PBEsol_in_cm⁻¹": 139, "highest_phonon_at_Γ_without_the_LO_shift_by_PBEsol_in_cm⁻¹": 453, "lowest_phonon_among_the_waves_that_double_the_cell_(negative_if_imaginary)_by_PBEsol_in_cm⁻¹": 63, "most_imaginary_phonon_(negative_or_0_if_there_is_none)_by_PBEsol_in_cm⁻¹": 0, "top_of_the_phonon_spectrum_by_PBEsol_in_cm⁻¹": 570, "mean_phonon_frequency_by_PBEsol_in_cm⁻¹": 284, "ratio_of_the_lowest_phonon_gap's_upper_edge_to_its_lower_(1_if_there_is_no_gap)_by_PBEsol": 1.05, "zero-point_energy_by_PBEsol_in_meV_per_atom": 52.8, "vibrational_entropy_at_298_K_by_PBEsol_in_J/(K·mol_of_atoms)": 22.1, "harmonic_heat_capacity_at_298_K_by_PBEsol_in_J/(K·mol_of_atoms)": 21.0}, "structure": {"origin_choice": 2, "cell": {"a": 5.158, "c": 10.728}, "sites": [["Li", "4a", 0, 0.25, 0.125], ["Y", "4b", 0, 0.25, 0.625], ["F", "16f", 0.1636, 0.0306, 0.7941]], "relaxed_in": "r²SCAN", "starting_structure": "a measured one from the Crystallography Open Database"}, "notes_on_the_results": {"notes": ["Structure in PBEsol: {\"group\": \"I4_1/a\", \"origin\": 2, \"cell\": {\"a\": 5.162, \"c\": 10.666}, \"sites\": [[\"Li\", \"4a\", 0, 0.25, 0.125], [\"Y\", \"4b\", 0, 0.25, 0.625], [\"F\", \"16f\", 0.1654, 0.0318, 0.7938]]} Neighbours: Li has 4 F at 1.90 Å [LiF₄ tetrahedron, angles 102 to 126°]. Y has 8 F (4 at 2.24 and 4 at 2.29 Å) [YF₈ triangular dodecahedron]. F has 1 Li at 1.90 Å and 2 Y at 2.24 and 2.29 Å. The shortest Li–Y distance is 3.65 Å, Li–Li 3.71 Å and Y–Y 3.71 Å.", "Stability: no mode is imaginary at the wavevectors that were calculated, and the interpolation finds none between them, though it can miss a weak instability to a uniform strain.", "At Γ the optical modes are at 139 (×2), 144, 149 (×2), 171, 193 (×2), 196, 230, 236, 248, 255, 287 (×2), 316 (×2), 322 (×2), 323, 347, 349, 358, 364 (×2), 371, 418, 423, 428 (×2), 444 and 453 (×2) cm⁻¹. That is without the field of a longitudinal wave, with which the highest is 570 cm⁻¹. No mode elsewhere is higher.", "On the zone's boundary, where a wave doubles the cell, the lowest mode at each point is 63 cm⁻¹ at q = (1/2, 0, 1/2), 73 cm⁻¹ at q = (0, 0, 1) and 85 cm⁻¹ at q = (1/2, 1/2, 0). The softest has 48% of its kinetic energy on F and 48% on Y, and moves the atoms mostly perpendicular to c. F moves furthest. Here q is in the reciprocal axes of the conventional cell.", "Branches, with each element's share of their kinetic energy: 14 from 0 to 236 cm⁻¹ (65% F, 31% Y); 22 from 248 to 570 cm⁻¹ (67% F, 25% Li). The gap between them is 12 cm⁻¹ wide, and the frequency of its upper edge is 1.05 times that of its lower edge.", "The mean frequency is 284 cm⁻¹. By element it is 384 for Li, 198 for Y and 281 for F. At 298 K the root-mean-square displacement along one axis, averaged over all directions, is 0.116 Å for Li, 0.078 Å for Y and 0.107 Å for F.", "The zero-point energy is 52.8 meV per atom, and the vibrational free energy, with it, is 22 meV per atom at 298 K, −74 at 600 K and −259 at 1000 K. At 298 K the entropy is 22.1 and the heat capacity at constant volume 21.0 J/(K·mol of atoms), which is 84% of 3R. These leave out anharmonicity and thermal expansion.", "Along (ζ, 0, 0), ζ = 0: 0 (×3), 139, 144, 149 (×2), 165, 171, 193 (×2), 196, 230, 236, 248, 255, 287, 298, 316 (×2), 322, 323, 347, 349, 358, 364 (×2), 366, 371, 418, 423, 428, 444, 453 (×2), 570; ζ = 1/2*: 64, 79, 111, 121, 127, 143, 168, 175, 183, 186, 197, 214, 224, 225, 258, 262, 285, 287, 297, 309, 323, 329, 338, 345, 345, 351, 354, 381, 382, 406, 420, 436, 441, 442, 484, 549; ζ = 1: 73 (×2), 101 (×2), 138 (×2), 167 (×2), 179 (×2), 185 (×2), 233 (×2), 254 (×2), 275 (×2), 311 (×2), 312 (×2), 341 (×2), 366 (×2), 367 (×2), 415 (×2), 434 (×2), 458 (×2), 503 (×2).", "Along (ζ, ζ, 0), ζ = 0: as above; ζ = 1/4*: 61, 62, 91, 138, 138, 143, 154, 161, 184, 192, 192, 209, 216, 219, 264, 267, 290, 291, 305, 310, 316, 327, 334, 344, 346, 351, 368, 381, 400, 402, 422, 425, 446, 448, 464, 551; ζ = 1/2: 85 (×2), 115 (×2), 136 (×2), 159 (×2), 179 (×2), 205 (×2), 215 (×2), 264 (×2), 296 (×2), 305 (×2), 316 (×2), 351 (×2), 364 (×2), 372 (×2), 391 (×2), 413 (×2), 460 (×2), 491 (×2).", "Along (0, 0, ζ), ζ = 0: 0 (×3), 139 (×2), 144, 149 (×2), 171, 193 (×2), 214, 230, 236, 255, 275, 287 (×2), 316 (×2), 322 (×2), 323, 349, 356, 364 (×2), 371, 418, 423, 428 (×2), 444, 453 (×2), 534; ζ = 1/2*: 50 (×2), 101, 112 (×2), 157, 163 (×2), 173, 174 (×2), 221, 222, 231, 259, 276, 282 (×2), 290, 310 (×2), 336 (×2), 341, 358, 364 (×2), 390, 395, 422, 432 (×2), 455 (×2), 471, 526; ζ = 1: 73 (×2), 101 (×2), 138 (×2), 167 (×2), 179 (×2), 185 (×2), 233 (×2), 254 (×2), 275 (×2), 311 (×2), 312 (×2), 341 (×2), 366 (×2), 367 (×2), 415 (×2), 434 (×2), 458 (×2), 503 (×2)."]}, "run_times": {"this_calculation": ["PBEsol single point, 45 runs: from 3 s (12 atoms, 75 k-points) to 34 s (24 atoms, 64 k-points) on 4 vCPUs (AMD EPYC), summing to 14 min.", "PBEsol relaxation (12 atoms, 75 k-points, 6 steps): 14 s on 4 vCPUs (AMD EPYC).", "PBEsol single point with band energies, 2 runs (12 atoms, 75 k-points): 2 s (bands at 6 k-points) and 6 s (bands at 81 k-points) on 4 vCPUs (AMD EPYC).", "PBEsol DFPT permittivity and Born charges with their ground state (12 atoms, 75 k-points): 34 s on 4 vCPUs (AMD EPYC).", "phonopy, phonon spectrum and thermal properties from given force constants (12 atoms): 20 s on 4 vCPUs (Intel Xeon).", "phonopy, phonon dispersion from given force constants (12 atoms): 2 s on 4 vCPUs (Intel Xeon).", "Together these used 59 vCPU-minutes."]}}